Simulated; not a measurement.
{"formula": "TiTa4Mo5", "space_group": "P4/mmm", "property": "relaxed structure and formation energy", "method": {"name": "r²SCAN", "program": "dft", "known_error": "On alloys and other crystals with few anions or none in our tests, it missed measured formation enthalpies by 0.05 eV per atom and volumes by 1.5% on average. Its competing phases and elements may have used any of our builds. Put on one zero, their energies agreed within 0.13 meV per atom in nine of ten, but about one magnetic run in fifty ended in another state."}, "notes": ["A learned potential took the relaxation's first steps, and DFT finished it. No distortion of lower symmetry was looked for, except any that an order of spins or orbitals brings, so the crystal may be unstable against one.", "The values with spin–orbit coupling rest on a further run, with no atom moved. All the others leave it out.", "The hull is built from a list of measured and predicted phases of these elements, in the same method. Most of those were relaxed by a learned potential and then loosely by DFT, which in a few left the potential's cell as it was.", "In our tests the cohesive energies of 22 transition metals missed by 0.4 eV per atom on average, and a compound carries its elements' errors in proportion.", "The states at the Fermi level are averaged over about 0.1 eV.", "A label such as Ta1 counts that element's sites, in the structure's order.", "The formation energy is relative to ω-Ti (lower in r²SCAN than its usual form), bcc Ta and bcc Mo.", "Our list of phases has no other structure of this formula, so none was compared."], "structure": {"cell": {"a": 3.206, "c": 16.005}, "sites": [["Ti", "1a", 0, 0, 0], ["Ta", "2g", 0, 0, 0.1978], ["Ta", "2g", 0, 0, 0.3994], ["Mo", "1d", 0.5, 0.5, 0.5], ["Mo", "2h", 0.5, 0.5, 0.0983], ["Mo", "2h", 0.5, 0.5, 0.2986]], "relaxed_in": "r²SCAN", "before_relaxation": {"source": "a calculated one from the Alexandria database", "space_group": "P4/mmm", "cell": {"a": 3.222, "c": 16.062}, "sites": [["Ti", "1a", 0, 0, 0], ["Ta", "2g", 0, 0, 0.1977], ["Ta", "2g", 0, 0, 0.3993], ["Mo", "1d", 0.5, 0.5, 0.5], ["Mo", "2h", 0.5, 0.5, 0.0978], ["Mo", "2h", 0.5, 0.5, 0.2984]]}}, "values": {"formation_energy_eV_per_atom": -0.152, "energy_above_hull_meV_per_atom": 32, "cohesive_energy_eV_per_atom": 6.62, "band_gap_eV": 0.0, "states_at_fermi_level_per_eV_per_atom": 0.92, "unenhanced_sommerfeld_coefficient_mJ_per_K2_per_mol_of_atoms": 2.18, "density_g_per_cm3": 12.63, "volume_Å3_per_atom": 16.45, "magnetic_order": "none", "formation_energy_with_spin_orbit_eV_per_atom": -0.158, "band_gap_with_spin_orbit_eV": 0.0, "states_at_fermi_level_with_spin_orbit_per_eV_per_atom": 0.93, "dimensions_of_bonding": 3, "is_polar": false, "nearest_neighbours_Å": {"Ti–Mo": 2.76, "Ta–Mo": 2.77}, "neighbours": {"Ti": "8 Mo at 2.76 Å, 2 Ta at 3.17 Å and 4 Ti at 3.21 Å", "Ta1": "8 Mo (4 at 2.77 and 4 at 2.78 Å), 1 Ti at 3.17 Å and 5 Ta (4 at 3.21 and 1 at 3.23 Å)", "Ta2": "8 Mo at 2.78 Å and 6 Ta (4 at 3.21, 1 at 3.22 and 1 at 3.23 Å)", "Mo1": "8 Ta at 2.78 Å and 6 Mo (4 at 3.21 and 2 at 3.22 Å)", "Mo2": "4 Ti at 2.76 Å, 4 Ta at 2.77 Å and 6 Mo (1 at 3.15 and 5 at 3.21 Å)", "Mo3": "8 Ta at 2.78 Å and 6 Mo (5 at 3.21 and 1 at 3.22 Å)"}, "lowest_mixture_of_other_formulas": [{"formula": "TaMo", "space_group": "Pm-3m", "share_of_atoms": 0.5, "formation_energy_eV_per_atom": -0.199, "structure_is_from": "OQMD"}, {"formula": "Ta2Mo3", "space_group": "I4/mmm", "share_of_atoms": 0.25, "formation_energy_eV_per_atom": -0.199, "structure_is_from": "Alexandria"}, {"formula": "Ti2TaMo2", "space_group": "R-3m", "share_of_atoms": 0.25, "formation_energy_eV_per_atom": -0.137, "structure_is_from": "Alexandria"}], "energy_above_that_mixture_meV_per_atom": 32}, "notes_on_the_results": {"notes": ["The relaxed crystal is itself among the listed phases, one from Alexandria.", "No lower state came from starting with parallel or opposed spins. The first, coarse run had moments, which died in the relaxation."]}, "run_times": {"relaxation_and_ground_state": ["The learned potential PET-MAD, first guess at the structure, which DFT may not use (10 atoms): 15 s on 4 vCPUs (Intel Xeon).", "r²SCAN single point, 15 runs (10 atoms): from 12 s (50 k-points, spin-polarised) to 34 s (256 k-points, spin-polarised, light settings) on 4 vCPUs (AMD EPYC), summing to 5.3 min.", "r²SCAN single point, 5 runs (20 atoms, 128 k-points, spin-polarised, light settings): 12 to 28 s each on 16 vCPUs (AMD EPYC), summing to 88 s.", "r²SCAN relaxation, 3 runs (10 atoms): from 10 s (512 k-points, 4 steps) to 13 s (256 k-points, spin-polarised, 5 steps) on 16 vCPUs (AMD EPYC), summing to 36 s.", "r²SCAN single point with band energies (10 atoms, 288 k-points, bands at 145 k-points): 12 s on 16 vCPUs (AMD EPYC).", "r²SCAN single point with density of states (10 atoms, 162 k-points, 1,296-point k-mesh for the density of states): 26 s on 4 vCPUs (AMD EPYC).", "r²SCAN+SOC single point with density of states (10 atoms, 162 k-points, 1,296-point k-mesh for the density of states): 26 s on 16 vCPUs (Intel Xeon).", "Together these used 67 vCPU-minutes."]}}